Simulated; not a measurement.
{"material": "amorphous Ta₇₁Ti₁₅Sc₁₄ oxide", "family": "amorphous high-κ oxides", "design": {"base": "Ta", "second": "Sc", "second_percent": 14, "third": "Ti", "third_percent": 15, "fourth": null, "fourth_percent": 0, "nitrogen": 0}, "nominal_atomic_percent": {"O": 69.56, "Sc": 4.26, "Ta": 21.61, "Ti": 4.57}, "method": "One cell of this glass, which learned potentials quenched from the melt and DFT then relaxed. One cell's values scatter about the glass's. Springs kept the hot anions from pairing. So fast a quench leaves more disorder than a real glass has, and the composition may really crystallise or unmix. VASP then calculated the cells in r²SCAN+rVV10 at one k-point, without spin. A cell counts as relaxed if no force is over 0.15 eV/Å. A learned potential proposes how the ions follow a strain or a field, and directions in which it slides are pinned. That can leave one cell's modulus a fifth too high. The moduli are Voigt's averages, an upper bound. Neighbours are counted within 1.32 times the cation's usual distance to its three nearest anions, and their means are over the cations. The mean bond length averages each kind of bond's median. The formation energy is from the elements' crystals and molecules, whose runs had their own cutoff and k-meshes, with no correction. The electrons' responses are plain r²SCAN's. The spectrum is of independent electrons on a finer mesh, with the empty bands raised by HSE06's shift. Tauc's line is fitted where α is 30,000 to 200,000 per cm, and no gap is given where it ends well below the cells' lowest transitions. The index is at 633 nm, from ε∞ in a finite field, with that spectrum's dispersion.", "check_against_measurements": {"summary": "Against measurements on dense films and bulk glasses of oxides and oxynitrides, this method's mean error, and its root-mean-square error in a change, were: density 1% low and 5% (45 cases); Young's modulus 18% low and 21% (29 cases); index 1% high and 3% (34 cases); dielectric constant κ 3% low and 37% (76 cases); Tauc gap 13% low and 23% (31 cases, and 1 with no value). Over amorphous materials of all sorts, they were 1% high and 2% for 50 bond lengths, and 1% high and 13% for 53 coordination numbers. No formation energy or thermal conductivity was compared.", "properties": {"density": {"bar": "met", "least_change_taken_as_resolved": "12%"}, "Young's modulus": {"bar": "missed, with an error in a change of 21% (23% among films), against a bar of 11% and 64% for predicting no change", "least_change_taken_as_resolved": "26%"}, "refractive index": {"bar": "missed, with an error in a change of 4.1% among films, against a bar of 3.5% and 19% for predicting no change", "least_change_taken_as_resolved": "7%"}, "dielectric constant κ": {"bar": "missed, with an error in a change of 37% (45% among films), against a bar of 15% and 90% for predicting no change", "least_change_taken_as_resolved": "57%"}, "Tauc gap": {"bar": "missed, with an error in a change of 23%, against a bar of 9% and 39% for predicting no change", "least_change_taken_as_resolved": "26%"}, "mean bond length": {"bar": "missed, with an error in a change of 2.7% among films, against a bar of 2% and 22% for predicting no change", "least_change_taken_as_resolved": "4%"}, "mean coordination number": {"bar": "missed, with an error in a change of 13% (15% among films), against a bar of 10% and 69% for predicting no change", "least_change_taken_as_resolved": "17%"}}}, "atoms_in_the_cell": {"O": 68, "Sc": 5, "Ta": 21, "Ti": 4}, "density_g_per_cm3": 6.995, "youngs_modulus_gpa": 107.883, "mean_coordination": 5.767, "mean_bond_length_angstrom": 1.979, "formation_energy_ev_per_atom": -3.175, "static_dielectric_constant": 20.573, "refractive_index": 2.176, "tauc_gap_ev": 4.519, "bulk_modulus_gpa": 93.708, "shear_modulus_gpa": 41.236, "electronic_dielectric_constant": 4.535, "hse06_gap_between_levels_at_gamma_ev": 4.616, "failures": [], "structure_from_the_learned_potential": {"cubic_cell_side_angstrom": 10.79, "positions_angstrom": {"O": [[6.759, 6.444, 2.444], [3.996, 6.884, 10.624], [5.136, 4.533, 0.762], [4.738, 8.357, 2.032], [10.73, 8.567, 0.699], [0.006, 3.934, 10.118], [2.456, 10.232, 7.237], [9.844, 0.811, 7.021], [9.374, 5.522, 7.908], [1.724, 7.71, 2.423], [4.648, 5.907, 8.507], [5.14, 8.678, 4.863], [9.047, 10.479, 9.118], [3.613, 0.717, 9.213], [7.945, 7.073, 5.402], [4.054, 5.592, 2.786], [0.841, 9.551, 9.257], [7.398, 4.215, 6.415], [6.431, 6.866, 10.698], [6.865, 6.589, 7.948], [3.259, 8.036, 8.261], [8.017, 8.672, 1.067], [2.453, 2.38, 0.594], [7.069, 4.216, 9.196], [4.863, 5.215, 5.96], [5.234, 0.72, 4.283], [6.837, 10.061, 3.034], [4.559, 9.325, 9.951], [8.1, 4.639, 0.547], [3.46, 3.101, 2.874], [7.467, 1.912, 4.938], [9.927, 6.34, 2.317], [1.782, 2.44, 8.139], [7.42, 9.825, 5.959], [7.279, 2.673, 2.007], [2.777, 4.36, 9.934], [9.172, 8.46, 3.517], [6.338, 10.661, 0.256], [2.263, 5.052, 4.682], [4.102, 0.302, 2.076], [9.687, 6.381, 10.454], [9.323, 8.329, 7.406], [9.355, 0.582, 3.694], [5.142, 2.128, 0.072], [10.366, 5.493, 5.623], [8.594, 4.788, 3.937], [2.479, 10.243, 0.243], [1.366, 1.537, 4.517], [1.736, 5.113, 1.459], [3.15, 10.009, 4.353], [2.549, 7.807, 5.665], [3.714, 2.709, 5.416], [7.106, 8.806, 9.103], [5.441, 8.462, 7.3], [0.338, 1.184, 10.278], [1.466, 6.889, 10.196], [7.901, 1.977, 10.175], [6.991, 1.305, 7.548], [1.768, 5.795, 7.533], [5.872, 3.931, 3.865], [4.714, 0.154, 6.644], [9.966, 2.888, 5.521], [0.302, 7.435, 4.634], [4.893, 3.187, 7.849], [0.829, 10.436, 2.42], [9.278, 10.753, 0.969], [9.367, 3.115, 8.144], [0.287, 10.032, 5.506]], "Sc": [[3.504, 1.826, 7.407], [8.22, 6.65, 1.051], [10.595, 9.809, 7.531], [3.242, 1.368, 3.887], [1.335, 9.122, 3.921]], "Ta": [[4.957, 9.723, 3.293], [9.36, 6.539, 4.219], [9.209, 4.778, 9.622], [10.494, 1.101, 5.12], [4.132, 4.35, 4.494], [5.165, 6.523, 1.54], [4.494, 0.362, 0.189], [7.572, 8.079, 6.965], [6.733, 3.246, 0.286], [5.42, 7.641, 9.245], [2.758, 6.048, 9.183], [3.206, 3.988, 1.201], [8.635, 9.951, 2.613], [2.706, 9.716, 9.098], [3.894, 9.081, 6.313], [0.516, 10.355, 0.589], [0.702, 6.837, 1.207], [5.955, 4.664, 7.62], [8.579, 1.42, 8.474], [1.415, 6.242, 5.736], [6.443, 0.59, 5.794]], "Ti": [[7.836, 9.84, 10.471], [7.489, 3.316, 3.732], [1.319, 2.657, 9.84], [9.204, 4.214, 6.569]]}}, "structure_relaxed_by_dft": {"cubic_cell_side_angstrom": 10.798, "positions_angstrom": {"O": [[6.785, 6.448, 2.439], [4.006, 6.894, 10.633], [5.141, 4.537, 0.755], [4.77, 8.363, 2.036], [10.73, 8.58, 0.75], [0.014, 3.943, 10.123], [2.413, 10.208, 7.246], [9.897, 0.822, 7.038], [9.339, 5.549, 7.907], [1.727, 7.702, 2.454], [4.631, 5.901, 8.523], [5.142, 8.677, 4.868], [9.07, 10.487, 9.124], [3.603, 0.716, 9.215], [7.952, 7.08, 5.426], [4.064, 5.591, 2.776], [0.835, 9.56, 9.303], [7.386, 4.203, 6.417], [6.442, 6.887, 10.702], [6.843, 6.585, 7.955], [3.258, 8.028, 8.293], [8.034, 8.694, 1.056], [2.458, 2.384, 0.602], [7.05, 4.219, 9.208], [4.862, 5.218, 5.966], [5.227, 0.711, 4.297], [6.85, 10.073, 3.047], [4.569, 9.337, 9.951], [8.111, 4.654, 0.529], [3.472, 3.099, 2.875], [7.467, 1.885, 4.918], [9.932, 6.341, 2.325], [1.801, 2.474, 8.139], [7.418, 9.829, 5.989], [7.287, 2.703, 1.987], [2.78, 4.376, 9.958], [9.176, 8.461, 3.522], [6.349, 10.663, 0.259], [2.27, 5.042, 4.694], [4.122, 0.295, 2.077], [9.714, 6.383, 10.458], [9.341, 8.359, 7.414], [9.381, 0.574, 3.681], [5.152, 2.119, 0.065], [10.369, 5.484, 5.614], [8.589, 4.787, 3.963], [2.496, 10.254, 0.244], [1.387, 1.543, 4.589], [1.733, 5.117, 1.467], [3.15, 10.009, 4.365], [2.559, 7.793, 5.687], [3.749, 2.702, 5.405], [7.109, 8.814, 9.088], [5.426, 8.452, 7.302], [0.349, 1.196, 10.257], [1.482, 6.91, 10.238], [7.916, 1.981, 10.178], [7.023, 1.304, 7.555], [1.735, 5.808, 7.557], [5.893, 3.935, 3.876], [4.702, 0.147, 6.658], [9.919, 2.883, 5.516], [0.294, 7.439, 4.655], [4.894, 3.18, 7.848], [0.885, 10.467, 2.41], [9.309, 10.779, 0.966], [9.371, 3.141, 8.15], [0.264, 10.032, 5.495]], "Sc": [[3.505, 1.835, 7.399], [8.233, 6.657, 1.03], [10.645, 9.817, 7.53], [3.24, 1.362, 3.882], [1.329, 9.13, 3.925]], "Ta": [[4.971, 9.735, 3.305], [9.356, 6.55, 4.223], [9.212, 4.776, 9.62], [10.498, 1.104, 5.128], [4.138, 4.349, 4.475], [5.181, 6.539, 1.533], [4.495, 0.35, 0.187], [7.582, 8.094, 6.988], [6.725, 3.259, 0.253], [5.41, 7.635, 9.243], [2.743, 6.068, 9.189], [3.212, 4.006, 1.2], [8.645, 9.953, 2.604], [2.706, 9.725, 9.117], [3.885, 9.083, 6.309], [0.502, 10.378, 0.586], [0.7, 6.841, 1.228], [5.937, 4.681, 7.598], [8.617, 1.425, 8.483], [1.404, 6.234, 5.744], [6.439, 0.593, 5.817]], "Ti": [[7.842, 9.846, 10.456], [7.508, 3.307, 3.718], [1.332, 2.676, 9.849], [9.192, 4.23, 6.561]]}}, "run_times": ["melt and quench on the learned potential PET-MAD-S 1.6 (with VASP's single points, to correct its pressure), 6 runs (98 to 102 atoms): 6,770 to 7,524 s each on 4 vCPUs (AMD EPYC).", "r²SCAN+rVV10 relaxation in VASP, 6 runs (98 to 102 atoms): 574 to 3,068 s each on 16 vCPUs (AMD EPYC, Intel Xeon).", "r²SCAN response to a field in VASP, 4 runs (98 to 102 atoms): 1,944 to 3,205 s each on 16 vCPUs (AMD EPYC).", "r²SCAN+rVV10 force constants in VASP, 4 runs (98 to 102 atoms): 347 to 996 s each on 16 vCPUs (AMD EPYC, Intel Xeon).", "r²SCAN+rVV10 elastic constants in VASP, 5 runs (98 to 102 atoms): 1,116 to 1,763 s each on 16 vCPUs (AMD EPYC, Intel Xeon).", "HSE06 levels in VASP, 4 runs (98 to 102 atoms): 210 to 487 s each on 16 vCPUs (AMD EPYC, Intel Xeon).", "r²SCAN optical spectrum in VASP, 4 runs (98 to 102 atoms): 606 to 1,355 s each on 16 vCPUs (AMD EPYC, Intel Xeon).", "r²SCAN+rVV10 elastic constants in VASP, with no result: 2,416 s on 16 vCPUs (AMD EPYC)."]}